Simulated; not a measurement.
{"material": "amorphous SiO₂/largely crystalline HfO₂ with an oxide layer of 50% Lu and 50% V", "family": "dipole layers between amorphous silica and largely crystalline hafnia", "design": {"dopant": "V", "codopant": "Lu", "share": 50}, "added_cations_1e14_per_cm2": {"Lu": 3.63, "V": 3.63}, "method": "Learned potentials made this structure. NEP89 quenched the two films, and PET-MAD relaxed them, and then, with every mass set to 25 u, melted the middle of the stack at 5000 K, held it at 3200 K for 4.5 ps, cooled it to 1400 K in 9 ps and then to 100 K, and relaxed it. r²SCAN at 500 eV (PAW, Γ point, dipole correction) then relaxed it for up to 12 steps, towards 0.12 eV/Å. Atoms tagged 0 stayed where the potentials put them, and those tagged 2 moved as one body. The undoped stacks' and crystalline oxides' values were calculated beforehand in the DFT code, with the same PAW files. A threshold shift is the vacuum step of a blank, which is the same stack with a layer of HfO₂, less this stack's.", "check_against_measurements": "This method missed its check: for six elements, differences between mean shifts were 0.32 V off, where 0.25 was allowed and predicting no change gives 0.44. That supports a large change's direction, and not its size. The other quantities are unchecked. No measured shift was compared for Lu. No measured shift was compared for V.", "limits": "There is no silicon channel, gate metal or fixed charge, and the layer was put at the interface by hand. The potentials have no explicit long-range electrostatics. PET-MAD's energies favour large dipoles more than r²SCAN's do, so it probably exaggerates differences between layers. The slab's free faces can set its gap. The melt's height is fixed by an assumed volume for each oxide, which the added thickness mostly repeats.", "note": "This is one small glass. Its step scatters from glass to glass by 0.6 to 1.2 V, depending on the layer, so only the mean of many is a prediction. A state's shares are as the DFT code divides it among the atoms, and another division would give other shares.", "zero_of_the_shifts": "The blank only adds HfO₂ to HfO₂, which should shift nothing, yet its vacuum step lies 0.26 ± 0.05 V from that of the stack with no layer, for an unknown cause. So the zero of these shifts is unsure by about that much, and those from the blank were mostly more negative than the measured ones. This layer's mean shift is negative from the blank and positive from the stack with no layer, so the calculation doesn't show which way it moves a threshold.", "threshold_shift_of_all_cells_V": {"mean": -0.132, "standard_error": 0.076, "cells": 128, "mean_from_the_stack_with_no_layer": 0.132}, "r2SCAN": {"vacuum_step_hafnia_less_silica_eV": -1.618, "slab_gap_eV": 2.652, "highest_filled_state_shares": {"O": 0.95, "Si": 0.0, "Hf": 0.05, "Lu": 0.0, "V": 0.0}, "lowest_empty_state_shares": {"O": 0.27, "Si": 0.0, "Hf": 0.02, "Lu": 0.01, "V": 0.7}, "threshold_shift_V": -0.026, "largest_force_left_eV_per_angstrom": 0.118, "dopants": {"Lu": {"effective_coordination_number": 4.64, "oxygen_bond_angstrom": 2.169, "share_of_its_oxygens_on_Si": 0.33, "share_of_its_oxygens_on_Hf": 0.39}, "V": {"effective_coordination_number": 3.9, "oxygen_bond_angstrom": 1.709, "share_of_its_oxygens_on_Si": 0.0, "share_of_its_oxygens_on_Hf": 0.53}}, "Si_O_Si_bridges": 44, "oxygens_on_one_Si": 8, "O_O_bonds": 0}, "structure_from_the_learned_potentials": {"cell_angstrom": [10.5, 10.5, 30.0], "elements": "O O O O O O Si Si Si O O O Si O Si Si Si Si O O O O O Si O O O Si O O Si O O O Si O O O Si O O Si O O O O O Si Si O Si O O O O O Si O O Si O Si O Si Si Si O O Si O O O O Hf Hf O Hf Hf O O Hf O O O Hf O O O O O O O Hf O Hf O O O O O Hf Hf O O O Hf Hf Hf O Hf O Hf O O O Hf O Hf O O O O O Hf O O O O O Hf O O Hf O Hf O O O Hf O O Hf Hf O O O Lu O O O Lu O O O O Lu O O V O O V O V Lu O V O", "tags": "110011000000110100011000011101011011011011000001000010111000010101010111122221121222212121222121212221222112111121121212212111122212111111112212111111111111111111111111", "positions_angstrom": [[0.676, 5.232, 12.093], [3.003, 5.24, 10.733], [2.245, 6.961, 6.146], [9.739, 0.756, 5.36], [9.24, 9.895, 11.889], [7.482, 10.393, 10.07], [4.377, 3.445, 6.928], [8.325, 4.834, 6.708], [2.793, 5.748, 7.075], [3.972, 4.904, 6.296], [1.731, 2.239, 8.998], [9.006, 8.667, 5.688], [3.683, 0.436, 11.694], [3.369, 9.49, 12.525], [6.05, 4.673, 8.936], [8.677, 0.641, 10.981], [5.438, 9.182, 6.764], [8.047, 7.608, 6.485], [8.058, 1.578, 7.131], [2.29, 1.056, 11.164], [3.458, 7.793, 10.607], [2.16, 9.079, 7.897], [0.265, 2.458, 6.936], [9.608, 6.411, 8.719], [4.755, 3.789, 8.488], [7.03, 3.931, 10.016], [2.724, 6.74, 12.832], [10.093, 8.69, 12.638], [3.973, 8.956, 6.089], [6.169, 3.658, 12.518], [6.451, 1.424, 7.008], [7.95, 1.952, 11.626], [2.875, 4.056, 13.107], [10.213, 9.863, 7.567], [9.664, 5.754, 11.812], [10.034, 1.393, 10.354], [1.187, 9.284, 5.49], [5.422, 5.979, 9.716], [9.313, 5.536, 19.647], [9.506, 5.06, 7.821], [9.464, 6.063, 10.24], [2.308, 5.25, 12.233], [5.422, 9.258, 8.407], [1.712, 4.614, 7.547], [3.032, 2.526, 6.814], [6.487, 8.022, 6.358], [5.645, 2.652, 6.296], [3.833, 6.362, 9.899], [9.346, 2.083, 6.27], [3.34, 6.514, 8.387], [2.411, 8.58, 6.361], [6.914, 4.845, 7.555], [5.83, 2.613, 16.136], [8.411, 7.38, 8.094], [0.913, 9.949, 9.76], [6.586, 0.392, 14.746], [1.104, 1.063, 10.015], [0.404, 7.352, 8.49], [8.251, 6.157, 5.771], [1.647, 2.975, 7.569], [6.047, 0.08, 6.205], [2.614, 8.104, 11.972], [5.942, 1.275, 8.541], [7.436, 3.526, 11.566], [10.173, 9.781, 5.946], [5.951, 10.443, 9.45], [8.738, 3.546, 5.787], [4.804, 0.102, 10.585], [0.667, 8.96, 8.511], [5.092, 8.154, 14.22], [1.044, 8.474, 11.874], [4.382, 1.243, 12.922], [3.793, 9.088, 19.024], [1.983, 4.428, 23.108], [8.98, 4.422, 23.114], [0.232, 0.287, 22.816], [0.237, 7.012, 24.209], [5.47, 5.511, 19.362], [5.471, 9.458, 20.988], [7.234, 5.538, 22.829], [8.238, 7.034, 17.103], [7.234, 0.288, 22.823], [5.486, 5.868, 24.64], [0.216, 3.009, 22.625], [3.733, 1.759, 24.209], [5.801, 4.373, 20.995], [1.982, 0.619, 24.626], [8.882, 8.891, 17.194], [5.48, 3.056, 24.593], [8.108, 1.034, 17.244], [1.992, 8.312, 24.572], [3.75, 8.261, 22.621], [0.228, 1.76, 24.208], [2.165, 7.399, 15.346], [3.741, 7.014, 24.208], [0.279, 6.204, 19.364], [8.987, 8.309, 24.586], [6.466, 3.858, 18.594], [1.987, 5.872, 24.632], [1.975, 3.059, 24.575], [5.487, 9.674, 23.104], [9.048, 10.435, 18.927], [8.983, 0.614, 24.634], [3.736, 0.288, 22.814], [5.491, 8.31, 24.584], [7.123, 2.981, 20.327], [7.175, 8.124, 20.512], [5.486, 4.423, 23.117], [5.78, 1.703, 19.69], [5.283, 10.357, 19.168], [1.776, 3.984, 20.998], [4.672, 2.623, 17.988], [5.478, 0.614, 24.632], [0.134, 9.128, 18.978], [1.977, 9.318, 20.873], [7.231, 1.76, 24.216], [3.863, 4.1, 18.919], [8.982, 9.673, 23.107], [3.706, 6.496, 19.096], [8.99, 5.866, 24.638], [3.741, 3.01, 22.628], [0.602, 2.782, 15.672], [3.738, 5.536, 22.824], [2.003, 10.197, 18.884], [4.547, 7.096, 16.683], [8.768, 1.751, 19.987], [8.812, 5.229, 18.143], [8.974, 3.057, 24.592], [7.229, 3.007, 22.631], [1.985, 9.678, 23.101], [8.993, 9.382, 20.903], [0.233, 5.535, 22.823], [3.694, 7.882, 20.626], [3.535, 1.077, 18.776], [0.203, 2.721, 20.424], [9.047, 4.266, 20.679], [10.003, 6.595, 16.254], [2.027, 5.498, 17.268], [2.131, 5.176, 19.457], [5.521, 6.937, 20.864], [0.231, 8.259, 22.623], [7.239, 7.014, 24.215], [0.29, 7.954, 20.588], [7.24, 8.258, 22.626], [3.113, 2.594, 16.633], [7.196, 9.635, 19.099], [4.487, 10.186, 14.419], [4.924, 5.34, 14.603], [5.427, 0.214, 17.086], [1.983, 8.316, 17.626], [0.149, 4.592, 16.834], [7.094, 6.716, 15.558], [1.115, 0.358, 17.08], [6.872, 6.931, 18.716], [2.576, 0.67, 14.884], [0.268, 8.678, 16.096], [0.722, 0.999, 19.744], [9.383, 7.192, 12.54], [1.812, 1.64, 16.046], [8.614, 4.554, 12.11], [10.306, 9.086, 14.166], [2.76, 7.042, 16.811], [0.61, 3.728, 18.74], [5.418, 6.801, 15.166], [4.667, 3.32, 13.786], [8.819, 6.832, 20.53], [6.695, 1.087, 16.259], [2.016, 6.766, 20.896]]}, "structure_after_r2SCAN": {"cell_angstrom": [10.5, 10.5, 30.0], "elements": "O O O O O O Si Si Si O O O Si O Si Si Si Si O O O O O Si O O O Si O O Si O O O Si O O O Si O O Si O O O O O Si Si O Si O O O O O Si O O Si O Si O Si Si Si O O Si O O O O Hf Hf O Hf Hf O O Hf O O O Hf O O O O O O O Hf O Hf O O O O O Hf Hf O O O Hf Hf Hf O Hf O Hf O O O Hf O Hf O O O O O Hf O O O O O Hf O O Hf O Hf O O O Hf O O Hf Hf O O O Lu O O O Lu O O O O Lu O O V O O V O V Lu O V O", "tags": "110011000000110100011000011101011011011011000001000010111000010101010111122221121222212121222121212221222112111121121212212111122212111111112212111111111111111111111111", "positions_angstrom": [[0.61, 5.243, 12.081], [2.943, 5.24, 10.705], [2.245, 6.961, 6.146], [9.739, 0.756, 5.36], [9.205, 9.905, 11.943], [7.468, 10.385, 10.084], [4.377, 3.445, 6.928], [8.325, 4.834, 6.708], [2.793, 5.748, 7.075], [3.972, 4.904, 6.296], [1.731, 2.239, 8.998], [9.006, 8.667, 5.688], [3.647, 0.404, 11.688], [3.31, 9.457, 12.505], [6.05, 4.673, 8.936], [8.659, 0.632, 10.995], [5.438, 9.182, 6.764], [8.047, 7.608, 6.485], [8.058, 1.578, 7.131], [2.27, 1.039, 11.153], [3.395, 7.777, 10.608], [2.16, 9.079, 7.897], [0.265, 2.458, 6.936], [9.608, 6.411, 8.719], [4.755, 3.789, 8.488], [7.024, 3.913, 10.006], [2.668, 6.712, 12.834], [10.009, 8.663, 12.688], [3.973, 8.956, 6.089], [6.114, 3.621, 12.491], [6.451, 1.424, 7.008], [7.933, 1.946, 11.638], [2.788, 4.001, 13.012], [10.213, 9.863, 7.567], [9.597, 5.749, 11.802], [10.015, 1.375, 10.353], [1.187, 9.284, 5.49], [5.402, 5.96, 9.744], [8.73, 5.219, 19.88], [9.506, 5.06, 7.821], [9.422, 6.061, 10.232], [2.237, 5.24, 12.194], [5.422, 9.258, 8.407], [1.712, 4.614, 7.547], [3.032, 2.526, 6.814], [6.487, 8.022, 6.358], [5.645, 2.652, 6.296], [3.811, 6.354, 9.9], [9.346, 2.083, 6.27], [3.34, 6.514, 8.387], [2.411, 8.58, 6.361], [6.914, 4.845, 7.555], [5.39, 2.412, 16.386], [8.411, 7.38, 8.094], [0.9, 9.936, 9.771], [6.18, 0.18, 15.026], [1.087, 1.059, 10.005], [0.404, 7.352, 8.49], [8.251, 6.157, 5.771], [1.647, 2.975, 7.569], [6.047, 0.08, 6.205], [2.539, 8.073, 11.969], [5.942, 1.275, 8.541], [7.402, 3.508, 11.555], [10.173, 9.781, 5.946], [5.942, 10.444, 9.451], [8.738, 3.546, 5.787], [4.802, 0.11, 10.605], [0.667, 8.96, 8.511], [4.429, 8.1, 14.625], [0.975, 8.47, 11.942], [4.243, 1.194, 12.979], [3.236, 8.758, 19.226], [1.399, 4.082, 23.34], [8.396, 4.076, 23.346], [-0.353, -0.059, 23.048], [-0.348, 6.666, 24.441], [4.895, 5.201, 19.594], [4.886, 9.13, 21.221], [6.65, 5.191, 23.061], [7.716, 6.861, 17.385], [6.65, -0.058, 23.055], [4.901, 5.522, 24.872], [-0.369, 2.663, 22.857], [3.148, 1.413, 24.441], [5.21, 4.061, 21.235], [1.397, 0.273, 24.858], [8.406, 8.691, 17.385], [4.896, 2.71, 24.826], [7.647, 0.835, 17.537], [1.407, 7.966, 24.804], [3.166, 7.915, 22.853], [-0.357, 1.414, 24.44], [1.557, 6.838, 15.472], [3.157, 6.668, 24.441], [-0.298, 5.873, 19.619], [8.402, 7.963, 24.818], [5.91, 3.534, 18.858], [1.403, 5.526, 24.864], [1.39, 2.712, 24.807], [4.902, 9.328, 23.337], [8.54, 10.147, 19.196], [8.398, 0.268, 24.866], [3.151, -0.058, 23.046], [4.907, 7.964, 24.816], [6.537, 2.659, 20.597], [6.593, 7.817, 20.734], [4.902, 4.077, 23.349], [5.181, 1.395, 19.993], [4.712, 10.055, 19.421], [1.192, 3.621, 21.22], [4.147, 2.3, 18.254], [4.893, 0.268, 24.864], [-0.392, 8.76, 19.183], [1.405, 9.006, 21.085], [6.646, 1.414, 24.448], [3.297, 3.776, 19.157], [8.398, 9.327, 23.339], [3.122, 6.172, 19.335], [8.405, 5.52, 24.87], [3.156, 2.663, 22.86], [0.128, 2.54, 15.877], [3.154, 5.19, 23.056], [1.452, 9.861, 19.041], [3.951, 6.543, 16.878], [8.181, 1.426, 20.298], [8.224, 4.966, 18.368], [8.389, 2.711, 24.824], [6.644, 2.661, 22.863], [1.4, 9.332, 23.333], [8.445, 9.054, 21.131], [-0.352, 5.188, 23.055], [3.117, 7.564, 20.845], [2.961, 0.752, 19.048], [-0.394, 2.381, 20.632], [8.475, 3.947, 20.908], [9.415, 6.337, 16.47], [1.397, 5.159, 17.539], [1.554, 4.837, 19.705], [4.948, 6.62, 21.087], [-0.354, 7.913, 22.855], [6.654, 6.668, 24.448], [-0.278, 7.631, 20.818], [6.656, 7.912, 22.858], [2.589, 2.27, 16.922], [6.644, 9.343, 19.336], [4.087, 10.166, 14.518], [4.692, 5.256, 14.586], [4.951, 0.088, 17.394], [1.468, 8.036, 17.672], [-0.49, 4.295, 17.059], [6.543, 6.766, 15.846], [0.727, 0.035, 17.162], [6.294, 6.656, 18.94], [2.187, 0.588, 14.934], [-0.231, 8.386, 16.217], [0.044, 0.658, 19.809], [9.288, 7.181, 12.523], [1.348, 1.386, 16.18], [8.558, 4.545, 12.12], [10.148, 8.964, 14.251], [2.161, 6.637, 16.959], [-0.015, 3.41, 18.972], [4.893, 6.674, 15.387], [4.565, 3.273, 13.71], [8.228, 6.514, 20.754], [6.248, 0.896, 16.537], [1.441, 6.439, 21.136]]}, "run_times": ["melt and quench of 2 cells with the learned potential PET-MAD, 64 runs (168 atoms): 2,407 to 5,410 s each on 4 vCPUs (AMD EPYC, Intel Xeon).", "r²SCAN relaxation, 128 runs (168 atoms): 108 to 1,601 s each on 16 vCPUs (AMD EPYC, Intel Xeon).", "HSE06 single point, 4 runs (168 atoms): 664 to 1,218 s each on 16 vCPUs (AMD EPYC, Intel Xeon)."]}